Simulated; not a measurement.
{"formula": "Ca4Au3Al", "space_group": "Pmm2", "property": "optical response and colour of a metal", "method": {"name": "r²SCAN", "program": "dft", "known_error": "In our tests on 21 metals, its reflectance near 633 nm missed the measured one by 4 percentage points in the median, but by 19 to 28 in copper, TiN and AuAl₂, and in an earlier test by 38 in VN."}, "notes": ["The spectrum is that of independent particles, without local fields or spin–orbit coupling. The free electrons' damping isn't calculated, but taken as 0.1 eV. The transitions between bands are smeared by 0.1 eV, and their lifetimes, which would smooth peaks and dips, are left out.", "A reflectance is a flat surface's at normal incidence, and the colour is that of its mirror reflection in daylight. They and ε are means over polarisations. The film is free-standing and has that mean ε, and the sunlight is AM1.5G. The sphere is far smaller than the wavelength, and a value for a range is a mean over photon energy.", "r²SCAN puts the filled d bands of Au too high, so any transitions from them begin too low, in a true metal by some tenths of an eV.", "The lowest plasmon is taken as the first energy at which ε₁ rises through zero with an ε₂ under 2, or under 5 if that zero is sharp. The strongest peak of energy loss can lie far higher. Over 8 eV ε₁ often grazes zero, so the plasmon can be many eV wide, and another zero could have counted. Its energy hasn't been tested against measurement."], "values": {"unscreened_plasma_energy_of_free_electrons_eV": 3.74, "least_unscreened_plasma_energy_over_polarisations_eV": 2.87, "polarisation_of_plasmon_and_onset": "along b", "lowest_plasmon_eV": 8.79, "interband_onset_eV": null, "reflectance_percent": {"450 nm": 44, "550 nm": 55, "633 nm": 66, "650 nm": 67}, "permittivity_at_633_nm": {"ε1": -8.5, "ε2": 8.5}, "interband_ε2": {"0.5 eV": 79, "0.75 eV": 45, "1 eV": 27, "1.25 eV": 16, "1.5 eV": 12, "2 eV": 7.7, "3 eV": 6.2, "5 eV": 4.5}, "plasmonic_quality_−ε1/ε2_at_633_nm": 1.0, "colour_CIELAB": {"L*": 80, "a*": 5, "b*": 13, "C*": 14}, "sunlight_absorbed_by_an_opaque_piece_percent": 35, "daylight_through_a_10_nm_film_percent": 50, "width_of_hyperbolic_range_eV": 0.0, "absorption_of_a_small_sphere_in_water_um2_per_um3": {"400 to 700 nm": 37, "700 to 1350 nm": 6.2}, "mean_interband_ε2_from_800_to_2500_nm": 32}, "structure": {"cell": {"a": 4.078, "b": 4.502, "c": 11.271}, "sites": [["Ca", "1a", 0, 0, 0], ["Ca", "1b", 0, 0.5, 0.2995], ["Ca", "1c", 0.5, 0, 0.5074], ["Ca", "1d", 0.5, 0.5, 0.7847], ["Au", "1a", 0, 0, 0.7269], ["Au", "1b", 0, 0.5, 0.5689], ["Au", "1c", 0.5, 0, 0.2103], ["Al", "1d", 0.5, 0.5, 0.087]], "relaxed_in": "r²SCAN", "starting_structure": "a calculated one from the Alexandria database"}, "ground_state": {"method": "r²SCAN", "program": "dft", "energy_above_hull_meV_per_atom": 58, "magnetic_order": "none"}, "notes_on_the_results": {"notes": ["The free electrons' plasma energy is 3.74 eV (3.7 along a, 4.5 along b and 2.9 along c). The plasmon is given for light polarised along b, where the crystal conducts best. That polarisation's ε₁ first rises through zero at 4.05 eV, but with an ε₂ of 4.0 that is too damped to count as a plasmon. With such a loss a zero counts only if its width is under a fifth of its energy, and this one's width is 3.03 eV. The lowest zero that is sharp, or has little loss, is the plasmon at 8.79 eV.", "Up to 8 eV, the mean ε₂ of the transitions between bands has a local peak of 4.6 at 5.2 eV. For light polarised along b, the ε₂ of the transitions between bands is already over 1 at 0.3 eV, the lowest energy that is looked at, so no onset is given. A clear window, in which it stays under 1 just above the plasmon, is looked for only where the plasmon lies under 5 eV.", "At 633 nm, by axis, ε is −5.5 + 6.8i along a, −8.7 + 5.7i along b and −11 + 13i along c. Depending on the polarisation, it reflects 58% along a, 72% along b and 68% along c, a contrast of 14 points.", "Between 0.5 and 5 eV, a small sphere of it in water absorbs with its most prominent peak at 3.63 eV, where its cross-section for each volume is 82 μm² per μm³ and ε is −2.6 + 3.8i for the polarisation that absorbs most. The sphere's plasmon needs ε₁ near −3.5 and a small ε₂.", "From 4.20 eV to 6.19 eV, ε₁ is negative for one polarisation and positive for another, and that is the widest of several such stretches. But to count as hyperbolic it has to be larger in size than ε₂ in both, and no such range is 0.05 eV wide. Within that stretch it comes nearest at 5.55 eV, where ε is 0.67 + 3.9i along a, −0.68 + 3.9i along b and −0.28 + 5.0i along c."]}, "run_times": {"this_property": ["r²SCAN single point with independent-particle optics (8 atoms, 288 k-points, 144-point k-mesh for the optics, 131 bands, k·p interpolation between the k-points): 1.8 min on 4 vCPUs (AMD EPYC)."]}}